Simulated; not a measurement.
{"formula": "AgRu3O12", "space_group": "R3c", "property": "spontaneous polarisation and its reversal", "method": {"name": "r²SCAN, with a search for a non-polar structure from which the Berry phase could be followed, at 0 K", "program": "The DFT code, with our own scripts for that search", "known_error": "The error of these figures isn't known, since our tests against measurement counted no such run."}, "notes": ["The search went on to far references, which take a large shear, or a shift of over 1.2 Å for some atom or 0.56 Å as a root mean square.", "Of six far references that were found, DFT was given only the one that a learned potential, PET-OMat, chose after relaxing each itself. No value here is the potential's.", "References were sought only in the crystal's primitive cell. An antipolar order that needs a larger cell wasn't tried, and could lie far lower, even below the crystal.", "The remaining notes are on the crystal's structure and ground state.", "r²SCAN can choose the wrong magnetic order, or give one to a crystal that really has none."], "caution": "The crystal's structure or ground state is in some doubt; see the notes after the results.", "structure": {"cell": {"a": 8.785, "c": 30.509}, "sites": [["Ag", "6a", 0, 0, 0], ["Ru", "18b", 0.0417, 0.3122, 0.085], ["O", "18b", 0.1114, 0.2565, 0.0382], ["O", "18b", 0.1503, 0.3836, 0.4038], ["O", "18b", 0.2163, 0.4311, 0.1191], ["O", "18b", 0.2255, 0.4315, 0.2777]], "relaxed_in": "r²SCAN", "starting_structure": "a calculated one from the Alexandria database"}, "values": {"spontaneous_polarisation_μC_per_cm2": null, "switching_barrier_upper_bound_meV_per_atom": null, "polar_well_depth_upper_bound_meV_per_atom": null, "ideal_switching_field_upper_bound_MV_per_cm": null}, "ground_state": {"method": "r²SCAN", "program": "dft", "energy_above_hull_meV_per_atom": 78, "magnetic_order": "ferromagnetic", "kind_of_order_is_decided_in_this_method": false}, "notes_on_the_results": {"notes": ["This run failed a check, so its figures are only in these notes, as calculated, and aren't given as values. In r²SCAN the crystal's own gap is only 0.05 eV, under our limit of 0.15 eV, below which a Berry phase may not be converged.", "No polarisation or barrier is given. The reference is a non-polar structure halfway to the reversed crystal, but it came out with no gap, or nearly none, which in a magnet may be a failing of the calculation. Each atom is taken straight to a nearby place of its kind in the reversed copy, so routes on which a group turns far, and most on which layers slide, aren't tried.", "Relaxed with its symmetry held, the reference has space group R-3c, and came out 2.8 meV per atom above the crystal.", "With its own axes and origin, it has a = 9.274 Å and c = 28.916 Å, with Ag at 6b (0, 0, 0), Ru at 18e (0.4432, 0, 0.25), O at 36f (0.0638, 0.2563, 0.8887) and O at 36f (0.0684, 0.2338, 0.0431).", "This reference did relax, but we give no depth for the polar well where a calculation on its route failed or is in doubt.", "A far one, in space group R-3m, lies 241 meV per atom above the crystal. It gives no polarisation, since it came out with no gap, or nearly none, which in a magnet may be a failing of the calculation.", "The remaining notes are on the crystal's structure and ground state.", "The magnetic order is undecided, since a rougher run with opposed spins, which are slight within the atomic spheres, ended near or below parallel spins and wasn't followed up.", "In r²SCAN, a gap as narrow as this crystal's is often half the real one, or less."]}, "run_times": {"this_property": ["r²SCAN relaxation, 3 runs (32 atoms, 108 k-points, spin-polarised): from 19 s (2 steps) to 4.8 min (13 steps) on 16 vCPUs, summing to 6.5 min.", "r²SCAN single point, 2 runs (32 atoms, spin-polarised): 26 s (196 k-points) and 96 s (162 k-points) on 16 vCPUs.", "The learned potential PET-OMat, screening of polarisation-switching paths (32 atoms, 6 paths): 84 s on 4 vCPUs (AMD EPYC).", "Together these used 2.4 vCPU-hours."]}}